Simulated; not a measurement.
{"formula": "C16H10CdN4O4S2", "space_group": "P-1", "property": "refractive index and optical absorption", "method": {"name": "r²SCAN+rVV10 by independent particles, moved to HSE06's gap, without excitons, local fields, phonons or spin–orbit coupling", "program": "dft", "known_error": "In our tests on 54 crystals with direct gaps over 1.2 eV, it missed the refractive index measured below the gap by 3% on average, while Abbe numbers were about a quarter too high, and absorption near the edge was often only half the measured."}, "notes": ["Local fields would lower the index and the absorption most for light polarised perpendicular to its chains.", "The onsets share the error of HSE06's gap. In our tests on 150 semiconductors to which it gave 1 to 4 eV, HSE06 missed the measured gap by 0.3 eV on average, and was up to about 1 eV too narrow in ionic ones.", "Coordinates of k are in the reciprocal axes of the conventional cell.", "The remaining notes are on the crystal's structure and ground state.", "The gap in r²SCAN+rVV10 is typically 20 to 30% too narrow, by our tests."], "structure": {"cell": {"a": 8.248, "b": 9.696, "c": 10.641, "alpha": 77.69, "beta": 83.65, "gamma": 77.16}, "sites": [["Cd", "2i", 0.2339, 0.0419, 0.4913], ["C", "2i", 0.0117, 0.2753, 0.2704], ["C", "2i", 0.0599, 0.5065, 0.3056], ["C", "2i", 0.0669, 0.6425, 0.3234], ["C", "2i", 0.1531, 0.38, 0.3777], ["C", "2i", 0.1743, 0.652, 0.4126], ["C", "2i", 0.1796, 0.7924, 0.4434], ["C", "2i", 0.2635, 0.3915, 0.4636], ["C", "2i", 0.2737, 0.5269, 0.4794], ["C", "2i", 0.2771, 0.9268, 0.0651], ["C", "2i", 0.3412, 0.9676, 0.1629], ["C", "2i", 0.4034, 0.2107, 0.851], ["C", "2i", 0.3748, 0.8188, 1.0053], ["C", "2i", 0.4329, 0.0466, 0.6945], ["C", "2i", 0.4656, 0.2492, 0.9509], ["C", "2i", 0.4575, 0.6833, 0.8579], ["C", "2i", 0.5007, 0.0997, 0.7944], ["O", "2i", 0.0734, 0.9052, 0.4007], ["O", "2i", 0.2808, 0.0988, 0.6708], ["O", "2i", 0.2907, 0.7977, 0.5146], ["O", "2i", 0.4763, 0.0471, 0.3626], ["N", "2i", 0.0382, 0.828, 0.7693], ["N", "2i", 0.1229, 0.2529, 0.3575], ["N", "2i", 0.334, 0.7762, 0.9], ["N", "2i", 0.4518, 0.6263, 0.7544], ["H", "2i", -0.0114, 0.7397, 0.2742], ["H", "2i", -0.0022, 0.9315, 0.7231], ["H", "2i", 0.1407, 0.8071, 0.8237], ["H", "2i", 0.1566, 0.9823, 0.03], ["H", "2i", 0.2799, 0.2594, 0.819], ["H", "2i", 0.2722, 0.0572, 0.2049], ["H", "2i", 0.3384, 0.2958, 0.5178], ["H", "2i", 0.3568, 0.5375, 0.547], ["H", "2i", 0.3812, 0.6893, 0.6824], ["H", "2i", 0.4413, 0.4327, 0.2782], ["S", "2i", 0.0654, 0.5414, 0.7927], ["S", "2i", 0.3655, 0.3668, 0.0516]], "relaxed_in": "r²SCAN+rVV10", "starting_structure": "a measured one from the Crystallography Open Database"}, "values": {"refractive_index_at_long_wavelengths": 1.91, "electronic_permittivity": 3.66, "refractive_index_at_589_nm": 2.0, "refractive_index_at_589_nm_by_polarisation": {"at 52° from a": 1.65, "at 48° from a": 1.99, "at 41° from c": 2.3}, "birefringence_at_long_wavelengths": 0.543, "birefringence_at_589_nm": 0.649, "abbe_number": 14, "onset_of_direct_absorption_at_1_per_μm_eV": 3.75, "onset_above_band_gap_eV": 0.06, "onset_of_direct_absorption_at_10_per_μm_eV": 4.01, "direct_absorption_at_589_nm_per_μm": 0, "efficiency_of_an_ideal_solar_cell_0.5_μm_thick_by_direct_absorption_percent": 0.4}, "ground_state": {"method": "r²SCAN+rVV10", "program": "dft", "energy_above_hull_meV_per_atom": 189, "magnetic_order": "none"}, "notes_on_the_results": {"notes": ["Every transition is moved up by 0.71 eV, which makes the least direct gap 3.69 eV, as in HSE06. That is also its band gap.", "The transition across r²SCAN+rVV10's least direct gap, at the zone-boundary point k = (0.5, 0.5, 0.5), is forbidden or nearly so: its Kane energy 2|p|²/m is under 0.01 eV. The first transition at that point whose mean Kane energy is 1 eV or more lies 0.48 eV higher.", "Some polarisation reaches 1 per μm at 3.72 eV, and at 4.00 eV all of them do, a spread of 0.28 eV. The first polarisation lies at 19° from b and the last at 26° from a, 77° apart.", "Up to 11 eV, the mean ε₂, smoothed by 0.1 eV, has peaks of 8.1 at 4.2 eV, 3.5 at 4.8 eV, 3.3 at 5.4 eV and 2.7 at 7.3 eV.", "The remaining notes are on the crystal's structure and ground state.", "Its volume ends 6% smaller than in the measured structure from which it began. The calculation leaves out thermal and zero-point expansion."]}, "run_times": {"this_property": ["HSE06 single point with band energies (74 atoms, 12 k-points, bands at 6 k-points): 60 s on 32 vCPUs (AMD EPYC).", "r²SCAN+rVV10 single point with independent-particle optics (74 atoms, 24 k-points, 12-point k-mesh for the optics, 338 bands, k·p interpolation between the k-points): 74 s on 16 vCPUs (AMD EPYC).", "r²SCAN+rVV10 single point with independent-particle optics (74 atoms, 24 k-points, 1 k-point for the optics, 106 empty bands): 54 s on 16 vCPUs (AMD EPYC).", "Together these used 66 vCPU-minutes."]}}